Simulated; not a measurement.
{"formula": "SrPdF4", "space_group": "I4/mcm", "property": "electronic permittivity and Born charges", "method": {"name": "HSE06 perturbation theory, with the ions held, on the structure from r²SCAN", "program": "dft", "known_error": "In our tests of HSE06 on 19 crystals without moments, the electronic permittivity was typically 2% from the measured one, and at worst 35% too low."}, "notes": ["The indices and the reflectance, at normal incidence, hold well below the gap and above the vibrations, and the polarisability is by Clausius and Mossotti's relation. A single permittivity is a mean over directions, and the single index and the reflectance follow from the mean electronic permittivity. The principal indices are listed lowest first, and the birefringence is their spread.", "Tensors have x along a and y in the plane of a and b, and a Born tensor is that of the atom at its site's listed position, with a row for each direction of the field.", "The structure's stability wasn't tested in HSE06.", "The remaining notes are on the crystal's structure and ground state.", "In our tests on compounds of Rh, Ir, Pd, Pt or Au with oxygen or a halogen, the gap in r²SCAN was typically 30 to 50% narrower than HSE06's, which may itself be too wide."], "values": {"electronic_permittivity": 2.46, "refractive_index": 1.57, "principal_refractive_indices": [1.553, 1.553, 1.597], "birefringence": 0.044, "reflectance_below_the_gap": 0.049, "electronic_polarisability_Å3_per_formula_unit": 7.08, "electronic_permittivity_tensor": [[2.41, 0, 0], [0, 2.41, 0], [0, 0, 2.55]], "born_charges_e": [{"site": "Sr", "mean": 2.6, "tensor": [[2.61, 0, 0], [0, 2.61, 0], [0, 0, 2.58]]}, {"site": "Pd", "mean": 1.86, "tensor": [[1.59, 0.81, 0], [0.81, 1.59, 0], [0, 0, 2.4]]}, {"site": "F", "mean": -1.11, "tensor": [[-1.05, -0.14, -0.41], [-0.14, -1.05, -0.41], [-0.4, -0.4, -1.24]]}]}, "structure": {"cell": {"a": 5.826, "c": 10.68}, "sites": [["Sr", "4a", 0, 0, 0.25], ["Pd", "4d", 0, 0.5, 0], ["F", "16l", 0.1699, 0.6699, 0.1318]], "relaxed_in": "r²SCAN", "starting_structure": "a calculated one from the Materials Project"}, "ground_state": {"method": "r²SCAN", "program": "dft", "energy_above_hull_meV_per_atom": 0, "magnetic_order": "none"}, "run_times": {"this_property": ["HSE06 single point (12 atoms, 3×3×3 k-mesh): 10 s on 16 vCPUs (AMD EPYC).", "HSE06 DFPT permittivity and Born charges with their ground state (12 atoms, 3×3×3 k-mesh): 1.7 min on 16 vCPUs (AMD EPYC).", "Together these used 30 vCPU-minutes."]}}